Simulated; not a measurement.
{"formula": "ScIr2Ga", "space_group": "Fm-3m", "property": "orbital make-up of the electronic states", "method": {"name": "r²SCAN, with Löwdin's projections of the states", "program": "our DFT code", "known_error": "In our tests on 61 crystals, our DFT code and VASP agreed within 0.05 eV on a centre and 1 point on a share nine times in ten, but another choice of orbitals often changes a share by 10 to 60% of itself, and typically moves a centre by 0.1 eV, or by 0.3 for an early metal's d and 0.7 for a metal's p."}, "notes": ["Our DFT code projects the states on free atoms' orbitals, made orthogonal by Löwdin's method, and our own script averages over energy, so counts and shares are approximate.", "A shell's centre is the mean energy of the middle 80% of its filled states, over all its element's atoms, and its marks are the means around their 10% and 90% points. Its count includes its share of the bonds, so a formally empty shell has one too.", "Energies are from the Fermi level, and states are counted down to −12 eV, or −17 for Sc 3d, Ga 4s and Ga 4p. A shell may have gaps between its marks, so its centre is a mean and needn't be a level. Weight in a distant band can pull a mark far out, and the centre too.", "Densities of states are of both spins, and are converged to about 5%, except beside narrow peaks and in dips. Those at the Fermi level are averaged over about 0.1 eV, so beside a steep edge they take in its tail.", "The rest of the states lies in shells that aren't named, such as most elements' outer s, or in no orbital, as between the atoms. Most metals' empty p shells aren't projected on, so their neighbours' counts and shares take in part of that weight.", "The d shell of Sc is wide enough to take in part of the neighbours' states, so its weight in the filled states and at the Fermi level can be too high.", "These states are calculated without spin–orbit coupling, which would split Ir 5d."], "structure": {"cell": {"a": 6.213}, "sites": [["Sc", "4a", 0, 0, 0], ["Ir", "8c", 0.25, 0.25, 0.25], ["Ga", "4b", 0.5, 0.5, 0.5]], "relaxed_in": "r²SCAN", "starting_structure": "a calculated one from the Open Quantum Materials Database"}, "values": {"filled_shells": {"Sc 3d": {"electrons_per_atom": 1.9, "centre_eV": -3.48, "lower_mark_eV": -6.6, "upper_mark_eV": -1.2}, "Ir 5d": {"electrons_per_atom": 8.1, "centre_eV": -3.42, "lower_mark_eV": -5.5, "upper_mark_eV": -1.9}, "Ga 4s": {"electrons_per_atom": 1.1, "centre_eV": -8.1, "lower_mark_eV": -9.7, "upper_mark_eV": -2.6}, "Ga 4p": {"electrons_per_atom": 2.4, "centre_eV": -4.59, "lower_mark_eV": -6.8, "upper_mark_eV": -1.5}}, "states_at_the_fermi_level_per_eV_per_atom": 0.084, "mean_states_per_eV_per_atom_in_ranges_from_the_fermi_level": {"−1.5 to 0 eV": 0.22, "−0.3 to 0 eV": 0.045, "0 to 0.3 eV": 0.15, "0 to 1.5 eV": 0.53}, "shares_at_the_fermi_level_percent": {"Ir 5d": 71, "Sc 3d": 15, "Ga 4p": 9, "the rest": 5}, "states_at_the_fermi_level_per_eV_per_atom_of_its_element": {"Sc 3d": 0.049, "Ir 5d": 0.12, "Ga 4s": 0.001, "Ga 4p": 0.031}}, "ground_state": {"method": "r²SCAN", "program": "our DFT code", "energy_above_hull_meV_per_atom": 0, "magnetic_order": "none"}, "notes_on_the_results": {"notes": ["Within 1.5 eV of the Fermi level the density of states, per eV and atom and averaged over about 0.1 eV, is highest (1.10) at +0.50 eV. It stays above half of that from +0.33 to +0.78 eV. Within 1.5 eV of the Fermi level it is lowest (0.040) at −0.20 eV."]}, "run_times": {"this_property": ["Our DFT code, r²SCAN single point with density of states (4 atoms, 10×10×10 k-mesh, 18×18×18 k-mesh for the density of states): 9 s on 4 vCPUs (AMD EPYC)."]}}